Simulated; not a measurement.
{"formula": "Co2FeGe", "space_group": "Fm-3m", "property": "relaxed structure and ground state", "method": {"name": "revPBE+D3", "program": "dft", "in_general": "The crystal is relaxed with density functional theory in a plane-wave PAW code, using revPBE+D3, with spin. That is revPBE, a GGA functional, with the D3(BJ) correction for dispersion forces. DFT starts from a learned potential's guess (PET-MAD or PET-OMat) where that lies near the starting structure, and from the starting structure too where the guess goes far. A few collinear magnetic orders are tried wherever a moment survives, and the relaxation keeps the starting symmetry unless such an order lowers it. All this is at 0 K, for perfectly ordered crystals, without zero-point energy, spin–orbit coupling or a Hubbard U."}, "values": {"volume_Å3_per_atom": 11.33, "density_g_per_cm3": 9.03, "formation_energy_eV_per_atom": -0.242, "band_gap_eV": 0.0, "magnetic_order": "ferromagnetic", "net_spin_moment_μB_per_formula_unit": 5.56, "largest_atomic_spin_moment_μB": 2.83}, "structure": {"cell": {"a": 5.66}, "sites": [["Co", "8c", 0.25, 0.25, 0.25], ["Fe", "4a", 0, 0, 0], ["Ge", "4b", 0.5, 0.5, 0.5]], "relaxed_in": "revPBE+D3", "starting_structure": "a calculated one from the Materials Project", "before_relaxation": {"space_group": "Fm-3m", "cell": {"a": 5.703}, "sites": [["Co", "8c", 0.25, 0.25, 0.25], ["Fe", "4a", 0, 0, 0], ["Ge", "4b", 0.5, 0.5, 0.5]]}}, "notes_on_the_results": {"notes": ["Relaxed Co₂FeGe: space group Fm-3m, 4 atoms in the primitive cell, 11.33 Å³ per atom, 9.03 g/cm³", "Neighbours: Co has 4 Ge at 2.45 Å, 4 Fe at 2.45 Å and 6 Co at 2.83 Å. Fe has 8 Co at 2.45 Å and 6 Ge at 2.83 Å. Ge has 8 Co at 2.45 Å and 6 Fe at 2.83 Å.", "Formation energy: −0.242 eV per atom, from ferromagnetic hcp Co (space group P6_3/mmc), ferromagnetic bcc Fe (space group Im-3m) and Ge (space group Fd-3m).", "Magnetism: ferromagnetic, with a net moment of 5.56 μB per formula unit (μ₀M = 1.431 T). The moments within atomic spheres, whose radii are about 0.4 of each atom's shortest bond and so grow with it, are Co 1.39, Fe 2.83 μB.", "This is the lowest state found from nine collinear starts. On the structure relaxed from parallel spins, rougher runs with fewer k-points give the states these energies in meV per Co or Fe atom, by the share of pairs that are opposed: parallel, 0; 1/4 of Co–Fe at 2.45 Å and 1/3 of Co–Co at 2.83 Å (1.0 μB on Co), +82; 1/4 of Co–Fe at 2.45 Å and half of Co–Co at 2.83 Å (1.0 μB on Co), +95. With each relaxed and with the full k-points, the best other state of short period lies 86 meV per Co or Fe atom higher. An order that turns over less often, as with two layers up and two down, or unevenly, as with one spin in four, lies closer to parallel spins, at +68 meV per Co or Fe atom with the full k-points, but isn't counted as the best other state. The list leaves out further states, from +135 up.", "Band gap (revPBE+D3): none, so it is a metal. The density of states at the Fermi level, averaged over about 0.1 eV, is 0.77 per eV per atom. Its spin polarisation is 53%, in favour of the minority spin."]}, "run_times": {"this_calculation": ["revPBE+D3 single point, 9 runs: from 3 s (4 atoms, 6×6×6 k-mesh, spin-polarised) to 24 s (16 atoms, 256 k-points, spin-polarised, light settings) on 4 vCPUs, summing to 73 s.", "revPBE+D3 single point (16 atoms, 500 k-points, spin-polarised): 17 s on 16 vCPUs (AMD EPYC).", "revPBE+D3 relaxation, 2 runs (4 atoms, spin-polarised): 4 s (9×9×9 k-mesh, 6 steps) and 15 s (17×17×17 k-mesh, 5 steps) on 4 vCPUs (AMD EPYC).", "revPBE+D3 relaxation, 3 runs (spin-polarised): from 5 s (8 atoms, 500 k-points, 6 steps) to 12 s (16 atoms, 210 k-points, 8 steps) on 16 vCPUs (AMD EPYC), summing to 27 s.", "revPBE+D3 single point, 3 runs (spin-polarised, light settings): from 4 s (4 atoms, 9×9×9 k-mesh) to 19 s (8 atoms, 512 k-points) on 4 vCPUs (AMD EPYC), summing to 29 s.", "revPBE+D3 single point with band energies (4 atoms, 17×17×17 k-mesh, bands at 145 k-points, spin-polarised): 10 s on 4 vCPUs (AMD EPYC).", "s-dftd3, D3 dispersion energies at several volumes (4 atoms): 1 s on 4 vCPUs (AMD EPYC).", "Together these used 21 vCPU-minutes."]}}